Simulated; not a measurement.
{"material": "Ba on CdZnTe₂(001)", "family": "semiconductors under one contact", "design": {"semiconductor": "CdZnTe2", "face": "(001)", "contact": "Ba"}, "name": "Ba on CdZnTe₂(001)", "semiconductor": "CdZnTe2", "semiconductor_face": "(001)", "contact": "Ba", "contact_structure": "bcc", "contact_space_group": "Im-3m", "spin": "none, so any magnetic order is left out", "terminating_element": null, "segregated_element": null, "method": "Periodic cells of alternating semiconductor and contact, each with two interfaces and its own orientation of the contact, which takes the strain. The learned potential PET-MAD chose each cell's endings and arrangement. Our DFT code then relaxed all but the semiconductor's middle in r²SCAN (PAW, 480 eV). A barrier joins r²SCAN's Fermi level to the bulk's HSE06 band edges through the electrostatic potential in that middle, with spin–orbit coupling in the valence edge. It and the interface energy are means of the cell's two interfaces. The interface energy is against the bulk semiconductor and the strained contact, whose strain energy is the learned potential's, at the chemical potentials given, which are in the middle of any range that is left free, and against the pure element for any added atoms. That with no reservoir has each cell at the potentials that favour it least, of those that the two crystals allow with the difference between the two mixed elements held as given. A relaxation has settled once its forces are under 0.12 eV/Å and the next step promises under 0.03 eV, or once they are under 0.35 eV/Å and two steps have gained under 0.03 eV.", "check_against_measurements": {"summary": "The calculated electron barriers were compared with 84 published values, for cleanly laid metals and a few silicides on 16 semiconductors, and their difference between two semiconductors under one contact was 0.42 eV off (root mean square), or 0.38 eV without two partly finished cases. Diamond, SiC, GaN and ZnO were then set aside, as their barriers had been 0.6 to 1.2 eV off in separate checks of changing the contact, and on the other eleven it was 0.30 eV off, against 0.58 eV for predicting none, with barriers that were 0.16 eV too low on average, and nearly 0.4 eV on ZnS, ZnTe and CdTe. The difference between two contacts on one III–V crystal was worse than predicting none, and so was that between two nitrides or other such compounds on Si or Ge. On Ge, counting a later comparison, six of the seven contacts that were calculated under 0.35 eV measure 0.49 to 0.60. The ordered alloys, InAs, GaSb, AlSb, AlP, BP, BAs, BeTe, CdSe, the polar faces of CdS, compound contacts on any of these but Si and Ge, hole barriers, interface energies and the effect of changing the face are unchecked.", "properties": {"electron barrier": {"bar": "missed, with an error in a change of 0.42 eV, against a bar of 0.40 and 1.50 for predicting no change, once two partly finished cases are counted", "least_change_taken_as_resolved": "0.45 eV"}}, "failed": {"a barrier's change between two contacts on one III–V crystal": "an error in a change of 0.22 eV, against a bar of 0.40 and 0.17 for predicting no change", "a barrier's change between two nitrides or other such compounds on Si or Ge": "an error in a change of 0.36 eV, against a bar of 0.40 and 0.26 for predicting no change"}}, "notes": ["every interface is clean and at 0 K; the search lets the outer 3 to 4 Å of each crystal mix, which for a reactive metal can take up most or all of the contact, as that may be only 11 Å thick", "the search is short and can miss the lowest arrangement, and the barriers have no image lowering or band bending", "the k-mesh is shifted to leave out the zone's centre, so states at a band's very edge aren't sampled; a negative barrier means that the Fermi level lies in the band, and its size is rough", "VASP supplied the band edges' small steps from the k-mesh to the true extrema, and the spin–orbit shift", "the two mixed elements' chemical potentials differ as the energies of formation of CdTe and ZnTe do, or as nearly as the contact allows", "CdZnTe₂ is an ordered crystal, which stands for the alloy with equal parts", "a parent compound's calculated gap is 0.2 to 0.4 eV too narrow, so this crystal's is probably narrower than the real alloy's"], "caution": "Some of these results are doubtful; see the notes after them.", "electron_barrier_eV": -0.13, "hole_barrier_eV": 1.6, "hse06_band_gap_eV": 1.48, "interface_energy_J_per_m2": -4.33, "interface_energy_with_no_reservoir_J_per_m2": -3.93, "values_are": "means over the cells", "cells_without_a_result": 0, "barrier_standard_error_eV": 0.14, "barrier_standard_error_is": "from the 0.14 eV by which such a contact's cells usually scatter", "chemical_potentials_against_the_elements_eV": {"Cd": -0.56, "Zn": -0.56, "Te": -0.56, "Ba": 0.0}, "cells": [{"contact_face": "(100)", "contact_strains_percent": [-1.4, -1.4], "area_angstrom2": 99.8, "formula": "Ba24Cd20Te48Zn19", "electron_barrier_eV": -0.13, "hole_barrier_eV": 1.6, "interface_energy_J_per_m2": -4.33, "rough_electron_barriers_at_the_semiconductors_upper_and_lower_faces_from_the_field_in_its_middle_eV": [-0.23, -0.03], "depth_of_the_deepest_atom_whose_bonding_differs_from_the_bulks_angstrom": 3.6, "k_mesh": [4, 4, 1], "largest_force_eV_per_angstrom": 0.098, "relaxation_settled": true, "thickest_mixed_layer_angstrom": 8.5, "contact_atoms": 24, "contact_atoms_over_3.6_angstrom_from_the_semiconductors": 0, "structure_from_the_learned_potential": {"lattice_angstrom": [[4.468, 8.936, 0.0], [-8.936, 4.468, 0.0], [-4.34, 1.123, 40.977]], "species": ["Te", "Te", "Te", "Te", "Te", "Te", "Ba", "Ba", "Ba", "Ba", "Cd", "Cd", "Cd", "Cd", "Te", "Cd", "Ba", "Ba", "Ba", "Ba", "Te", "Te", "Te", "Te", "Te", "Zn", "Zn", "Zn", "Zn", "Zn", "Te", "Te", "Te", "Te", "Te", "Cd", "Cd", "Cd", "Cd", "Cd", "Te", "Te", "Te", "Te", "Te", "Zn", "Zn", "Zn", "Zn", "Zn", "Te", "Te", "Te", "Te", "Te", "Cd", "Cd", "Cd", "Cd", "Cd", "Te", "Te", "Te", "Te", "Te", "Zn", "Zn", "Zn", "Zn", "Zn", "Te", "Te", "Te", "Te", "Te", "Cd", "Cd", "Cd", "Cd", "Cd", "Te", "Te", "Te", "Te", "Te", "Ba", "Ba", "Ba", "Ba", "Zn", "Zn", "Te", "Zn", "Ba", "Te", "Zn", "Ba", "Ba", "Ba", "Te", "Ba", "Ba", "Ba", "Ba", "Te", "Te", "Te", "Ba", "Ba", "Ba", "Ba"], "cartesian_positions_angstrom": [[-2.621, 11.353, -19.134], [-0.352, 4.702, -19.093], [-4.807, 6.998, -19.119], [1.877, 9.174, -19.005], [-3.86, 3.696, -15.976], [-8.018, 5.737, -15.667], [-2.57, 11.436, -15.643], [-4.839, 6.897, -15.593], [-0.442, 4.431, -15.614], [2.0, 9.508, -15.439], [-1.537, 8.067, -14.744], [2.906, 5.84, -14.472], [0.594, 7.05, -13.238], [-0.154, 11.436, -12.965], [-1.602, 2.874, -12.769], [-2.314, 5.741, -12.866], [-2.21, 8.936, -11.03], [1.948, 4.492, -10.868], [2.248, 9.165, -10.69], [-6.627, 4.458, -10.623], [-4.444, 6.78, -9.51], [-4.514, 11.146, -9.487], [-0.072, 6.758, -9.409], [-0.038, 11.168, -9.298], [0.062, 2.198, -9.224], [-4.409, 4.549, -7.833], [-4.473, 8.913, -7.827], [0.012, -0.024, -7.748], [-0.034, 4.523, -7.798], [-0.02, 8.936, -7.784], [-6.702, 4.468, -6.376], [2.234, 4.468, -6.376], [2.234, 8.936, -6.376], [-2.234, 4.468, -6.376], [-2.234, 8.936, -6.376], [-2.234, 11.169, -4.653], [-6.702, 6.702, -4.653], [2.234, 6.702, -4.653], [-2.234, 2.234, -4.653], [-2.234, 6.702, -4.653], [0.0, 11.169, -2.929], [-4.468, 6.702, -2.929], [-4.468, 11.169, -2.929], [0.0, 2.234, -2.929], [0.0, 6.702, -2.929], [-4.468, 4.468, -1.464], [-4.468, 8.936, -1.464], [0.0, 0.0, -1.464], [0.0, 4.468, -1.464], [0.0, 8.936, -1.464], [-6.702, 4.468, 0.0], [2.234, 4.468, 0.0], [2.234, 8.936, 0.0], [-2.234, 4.468, 0.0], [-2.234, 8.936, 0.0], [-2.234, 11.169, 1.724], [-6.702, 6.702, 1.724], [2.234, 6.702, 1.724], [-2.234, 2.234, 1.724], [-2.234, 6.702, 1.724], [0.0, 11.169, 3.447], [-4.468, 6.702, 3.447], [-4.468, 11.169, 3.447], [0.0, 2.234, 3.447], [0.0, 6.702, 3.447], [-4.468, 4.468, 4.912], [-4.468, 8.936, 4.912], [0.0, 0.0, 4.912], [0.0, 4.468, 4.912], [0.0, 8.936, 4.912], [-6.702, 4.468, 6.376], [2.234, 4.468, 6.376], [2.234, 8.936, 6.376], [-2.234, 4.468, 6.376], [-2.234, 8.936, 6.376], [-2.252, 11.208, 8.108], [-6.673, 6.663, 8.076], [2.267, 6.685, 8.038], [-2.249, 2.237, 8.047], [-2.226, 6.72, 8.037], [-0.001, 2.144, 9.86], [-4.409, 6.716, 9.899], [-4.525, 11.137, 9.944], [-4.442, 2.311, 9.956], [-0.013, 6.732, 9.945], [2.265, 8.888, 11.218], [-2.16, 4.466, 11.272], [2.13, 4.274, 11.32], [-2.244, 9.193, 11.419], [-5.264, 4.69, 12.772], [-4.194, 6.93, 12.91], [-0.182, 3.69, 14.349], [1.986, 8.008, 14.539], [-8.097, 4.721, 14.733], [-2.424, 10.297, 14.818], [-4.732, 5.764, 14.953], [-3.601, 2.457, 14.961], [-1.305, 6.946, 15.011], [-5.72, 9.184, 15.157], [-8.062, 4.723, 18.18], [2.003, 8.04, 18.36], [-2.44, 10.3, 18.392], [-0.214, 3.603, 18.31], [-4.7, 5.795, 18.407], [-3.539, 2.463, 18.353], [-1.352, 6.934, 18.422], [-5.796, 9.158, 18.529], [-1.369, 6.958, 21.903], [-5.8, 9.165, 22.003], [-3.555, 2.454, 21.868], [-8.077, 4.719, 21.676]]}, "structure_relaxed_in_r2scan": {"lattice_angstrom": [[4.468, 8.936, 0.0], [-8.936, 4.468, 0.0], [-4.369, 1.133, 41.097]], "species": ["Te", "Te", "Te", "Te", "Te", "Te", "Ba", "Ba", "Ba", "Ba", "Cd", "Cd", "Cd", "Cd", "Te", "Cd", "Ba", "Ba", "Ba", "Ba", "Te", "Te", "Te", "Te", "Te", "Zn", "Zn", "Zn", "Zn", "Zn", "Te", "Te", "Te", "Te", "Te", "Cd", "Cd", "Cd", "Cd", "Cd", "Te", "Te", "Te", "Te", "Te", "Zn", "Zn", "Zn", "Zn", "Zn", "Te", "Te", "Te", "Te", "Te", "Cd", "Cd", "Cd", "Cd", "Cd", "Te", "Te", "Te", "Te", "Te", "Zn", "Zn", "Zn", "Zn", "Zn", "Te", "Te", "Te", "Te", "Te", "Cd", "Cd", "Cd", "Cd", "Cd", "Te", "Te", "Te", "Te", "Te", "Ba", "Ba", "Ba", "Ba", "Zn", "Zn", "Te", "Zn", "Ba", "Te", "Zn", "Ba", "Ba", "Ba", "Te", "Ba", "Ba", "Ba", "Ba", "Te", "Te", "Te", "Ba", "Ba", "Ba", "Ba"], "cartesian_positions_angstrom": [[-2.596, 11.334, -19.163], [-0.333, 4.671, -19.171], [-4.794, 6.974, -19.201], [1.892, 9.168, -19.097], [-3.787, 3.663, -16.041], [-8.007, 5.711, -15.742], [-2.54, 11.425, -15.608], [-4.846, 6.889, -15.64], [-0.387, 4.428, -15.65], [2.03, 9.473, -15.463], [-1.526, 8.01, -14.766], [2.91, 5.828, -14.566], [0.668, 7.053, -13.284], [-0.055, 11.747, -13.044], [-1.455, 2.834, -12.813], [-2.629, 5.612, -12.982], [-2.201, 8.901, -11.216], [1.861, 4.501, -11.042], [2.24, 9.19, -10.773], [-6.584, 4.48, -10.749], [-4.435, 6.788, -9.465], [-4.51, 11.146, -9.464], [-0.092, 6.752, -9.391], [-0.066, 11.156, -9.279], [0.079, 2.189, -9.2], [-4.409, 4.544, -7.865], [-4.478, 8.918, -7.856], [0.014, -0.05, -7.779], [-0.033, 4.518, -7.831], [-0.028, 8.926, -7.806], [-6.702, 4.468, -6.376], [2.234, 4.468, -6.376], [2.234, 8.936, -6.376], [-2.234, 4.468, -6.376], [-2.234, 8.936, -6.376], [-2.234, 11.169, -4.653], [-6.702, 6.702, -4.653], [2.234, 6.702, -4.653], [-2.234, 2.234, -4.653], [-2.234, 6.702, -4.653], [0.0, 11.169, -2.929], [-4.468, 6.702, -2.929], [-4.468, 11.169, -2.929], [0.0, 2.234, -2.929], [0.0, 6.702, -2.929], [-4.468, 4.468, -1.464], [-4.468, 8.936, -1.464], [0.0, 0.0, -1.464], [0.0, 4.468, -1.464], [0.0, 8.936, -1.464], [-6.702, 4.468, 0.0], [2.234, 4.468, 0.0], [2.234, 8.936, 0.0], [-2.234, 4.468, 0.0], [-2.234, 8.936, 0.0], [-2.234, 11.169, 1.724], [-6.702, 6.702, 1.724], [2.234, 6.702, 1.724], [-2.234, 2.234, 1.724], [-2.234, 6.702, 1.724], [0.0, 11.169, 3.447], [-4.468, 6.702, 3.447], [-4.468, 11.169, 3.447], [0.0, 2.234, 3.447], [0.0, 6.702, 3.447], [-4.468, 4.468, 4.912], [-4.468, 8.936, 4.912], [0.0, 0.0, 4.912], [0.0, 4.468, 4.912], [0.0, 8.936, 4.912], [-6.702, 4.468, 6.376], [2.234, 4.468, 6.376], [2.234, 8.936, 6.376], [-2.234, 4.468, 6.376], [-2.234, 8.936, 6.376], [-2.246, 11.204, 8.113], [-6.614, 6.661, 8.115], [2.207, 6.681, 8.069], [-2.219, 2.239, 8.069], [-2.252, 6.724, 8.075], [0.027, 2.178, 9.826], [-4.4, 6.73, 9.926], [-4.511, 11.115, 9.861], [-4.436, 2.329, 9.876], [-0.039, 6.729, 9.934], [2.284, 8.879, 11.177], [-2.179, 4.459, 11.358], [2.153, 4.279, 11.401], [-2.213, 9.275, 11.491], [-5.334, 4.831, 12.807], [-4.044, 6.971, 13.014], [-0.206, 3.649, 14.397], [1.967, 8.037, 14.559], [-8.25, 4.619, 14.771], [-2.472, 10.251, 14.91], [-4.834, 5.725, 15.002], [-3.655, 2.451, 15.014], [-1.168, 6.977, 14.996], [-5.762, 9.206, 15.193], [-8.085, 4.725, 18.241], [1.987, 8.04, 18.423], [-2.463, 10.296, 18.455], [-0.234, 3.609, 18.376], [-4.708, 5.802, 18.451], [-3.564, 2.471, 18.431], [-1.369, 6.935, 18.458], [-5.813, 9.148, 18.583], [-1.376, 6.964, 22.009], [-5.806, 9.153, 22.09], [-3.564, 2.439, 21.938], [-8.084, 4.712, 21.75]]}}], "notes_on_the_results": {"notes": ["in cell 1 the two interfaces together are rich in the semiconductor's anions, as the search could choose among a face's endings and add atoms; a real contact with fewer to draw on could have another barrier", "in cell 1 none of the contact's atoms is clear of the semiconductor's, so the Fermi level is the reacted layer's, which needn't be a metal", "at electron barriers under 0.16 eV the Fermi level is inside r²SCAN's own conduction band, whose electrons may hold the barrier up", "in its cell the two crystals have mixed, so the interface isn't abrupt: the barrier there is that of the mixed layer found, and not of the contact's own crystal and face, and the interface energy includes the heat of that reaction, as far as this thin cell and short search let it go", "the search could add or remove atoms at the chemical potentials given, as if from a reservoir, and the interface energy includes what that gained; had the two crystals been their only source, with pure elements left over or the alloy's proportions shifted, the same cells would give −3.93 J/m², or less if those elements reacted in turn", "along (001) this ordered alloy is a stack of pure planes, and the search tried only three of each face's four endings, so which parent compound's layer meets the contact, and a surplus of up to a plane, may come from that limit or from only a slight preference"]}, "run_times": ["structure search with the learned potential PET-MAD (111 atoms): 1,207 s on 16 vCPUs (AMD EPYC).", "r²SCAN relaxation in our DFT code (111 atoms): 384 s on 16 vCPUs (AMD EPYC).", "r²SCAN single point in our DFT code (111 atoms): 773 s on 60 vCPUs (Intel Xeon)."]}